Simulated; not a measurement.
{"material": "amorphous C₅₆Si₂₀H₁₄N₁₀ at 1.980 g/cm³", "family": "covalent amorphous films", "design": {"base": "C", "second": "N", "second_percent": 10, "third": "H", "third_percent": 14, "fourth": "Si", "fourth_percent": 20, "packing": 70}, "nominal_atomic_percent": {"C": 56.0, "H": 14.0, "N": 10.0, "Si": 20.0}, "method": "One cell of this glass, which learned potentials quenched from the melt and DFT then relaxed. One cell's values scatter about the glass's. Springs hindered gas molecules from forming while it was hot, and where there is Si they also hinder any O from bonding to C or H. The density is an input. So fast a quench leaves far more dangling bonds than a real film has, and the composition may really crystallise or unmix. VASP then calculated the cells in r²SCAN+rVV10 at one k-point, without spin. A cell counts as relaxed if no force is over 0.15 eV/Å. A learned potential proposes how the ions follow a strain or a field, and directions in which it slides are pinned. That can leave one cell's modulus a fifth too high. The moduli are Voigt's averages, an upper bound. Neighbours are counted within 0.4 Å of the sum of their covalent radii but not across four-membered rings, and their means are over the atoms other than hydrogen. The mean bond length averages each kind of bond's median, and leaves out bonds to hydrogen. The formation energy is from the elements' crystals and molecules, whose runs had their own cutoff and k-meshes, with no correction. The electrons' responses are plain r²SCAN's. The spectrum is of independent electrons on a finer mesh, with the empty bands raised by HSE06's shift. The index is at 633 nm, from ε∞ in a finite field, with that spectrum's dispersion. A defect's absorption can pull a cell's index below √ε∞.", "check_against_measurements": {"summary": "Against measurements on deposited films, at their measured densities, this method's mean error, and its root-mean-square error in a change, were: Young's modulus 15% high and 31% (9 cases, and 4 with no value); index 31% high and 76% (10 cases, and 7 with no value); dielectric constant κ 4% low and 23% (13 cases, and 1 with no value). Over amorphous materials of all sorts, they were 1% high and 2% for 50 bond lengths, and 1% high and 13% for 53 coordination numbers. The index did no better than predicting no change. No formation energy or thermal conductivity was compared.", "properties": {"Young's modulus": {"bar": "missed, with an error in a change of 31%, against a bar of 22% and 143% for predicting no change", "least_change_taken_as_resolved": "37%"}, "dielectric constant κ": {"bar": "missed, with an error in a change of 23%, against a bar of 15% and 40% for predicting no change", "least_change_taken_as_resolved": "27%"}, "mean bond length": {"bar": "missed, with an error in a change of 2.7% among films, against a bar of 2% and 22% for predicting no change", "least_change_taken_as_resolved": "4%"}, "mean coordination number": {"bar": "missed, with an error in a change of 13% (15% among films), against a bar of 10% and 69% for predicting no change", "least_change_taken_as_resolved": "17%"}}, "failed": {"refractive index": "an error in a change of 76%, against a bar of 3.5% and 18% for predicting no change"}}, "atoms_in_the_cell": {"C": 61, "H": 15, "N": 11, "Si": 22}, "density_g_per_cm3": 1.98, "youngs_modulus_gpa": 120.403, "mean_coordination": 3.287, "mean_bond_length_angstrom": 1.685, "formation_energy_ev_per_atom": 0.204, "pressure_gpa": -2.705, "bulk_modulus_gpa": 80.787, "shear_modulus_gpa": 48.099, "hse06_gap_between_levels_at_gamma_ev": 0.522, "failures": ["It gave no response to a field. Its gap in r²SCAN is under 0.25 eV, which is too narrow for a finite field."], "structure_from_the_learned_potential": {"cubic_cell_side_angstrom": 10.842, "positions_angstrom": {"C": [[3.152, 6.299, 2.309], [10.13, 1.442, 7.551], [3.236, 0.194, 6.052], [5.362, 5.847, 3.9], [2.794, 3.392, 1.702], [3.135, 3.812, 6.782], [9.191, 3.981, 0.047], [2.974, 5.738, 8.285], [7.233, 10.05, 6.897], [1.326, 9.679, 4.869], [2.681, 9.272, 2.727], [0.471, 0.777, 7.296], [5.606, 5.82, 2.32], [5.018, 2.202, 6.935], [3.836, 4.695, 7.573], [10.173, 0.436, 0.878], [1.53, 9.449, 3.457], [2.138, 8.675, 9.526], [6.483, 6.487, 10.424], [9.391, 1.914, 9.731], [9.679, 8.035, 3.828], [2.731, 1.485, 6.267], [4.992, 10.328, 10.079], [4.57, 10.754, 6.309], [5.476, 0.869, 6.774], [8.279, 3.794, 8.448], [9.033, 1.042, 8.501], [7.866, 2.523, 3.518], [6.817, 0.49, 7.214], [10.191, 2.805, 6.991], [7.552, 10.21, 10.347], [9.982, 10.202, 1.514], [7.222, 2.809, 7.892], [3.006, 7.915, 10.42], [9.456, 3.912, 7.406], [1.434, 8.339, 8.29], [3.081, 2.138, 2.052], [5.876, 3.236, 7.442], [3.658, 2.518, 6.585], [4.04, 9.715, 3.146], [7.597, 5.088, 8.826], [8.183, 4.867, 0.405], [5.624, 7.012, 9.369], [4.307, 5.671, 1.617], [1.3, 1.703, 6.486], [7.415, 5.443, 10.16], [10.419, 1.543, 0.021], [7.628, 1.482, 7.887], [3.812, 5.094, 0.303], [2.904, 4.046, 0.381], [8.019, 1.248, 3.93], [5.282, 4.551, 7.617], [1.677, 3.729, 10.335], [10.796, 9.346, 5.583], [2.185, 10.056, 5.857], [0.612, 2.891, 6.251], [3.297, 7.234, 5.665], [6.29, 10.449, 10.242], [8.967, 3.199, 9.688], [9.783, 8.294, 5.162], [7.687, 3.628, 3.035]], "H": [[4.697, 9.855, 2.286], [6.674, 9.525, 6.132], [3.519, 1.424, 1.36], [9.44, 6.624, 1.068], [4.165, 7.833, 5.933], [4.259, 0.252, 9.871], [1.881, 9.665, 9.912], [0.522, 1.266, 10.361], [4.517, 8.966, 3.795], [5.508, 4.814, 4.26], [10.202, 10.275, 5.483], [4.02, 10.638, 3.717], [4.86, 9.719, 6.232], [2.891, 1.785, 3.062], [1.843, 2.807, 9.766]], "N": [[0.433, 4.832, 1.785], [9.692, 6.939, 7.842], [9.629, 8.833, 9.907], [8.145, 0.128, 4.221], [8.256, 9.326, 7.456], [0.434, 6.368, 10.135], [2.314, 4.811, 4.265], [0.725, 7.742, 1.566], [0.902, 5.827, 6.321], [7.145, 6.853, 6.384], [7.726, 8.202, 1.627]], "Si": [[6.18, 7.455, 1.127], [8.645, 9.206, 0.55], [2.164, 6.894, 7.008], [6.382, 6.042, 7.836], [10.517, 5.424, 7.467], [1.248, 5.122, 9.153], [8.75, 10.041, 8.972], [8.194, 7.276, 3.07], [3.472, 6.194, 4.226], [7.456, 5.162, 2.121], [3.827, 6.316, 9.754], [0.014, 6.327, 0.962], [6.606, 6.958, 4.72], [10.619, 7.638, 9.149], [8.694, 7.765, 6.692], [2.446, 7.87, 1.473], [0.054, 3.527, 0.601], [1.996, 4.793, 2.59], [4.827, 8.547, 10.375], [1.651, 4.355, 5.783], [0.929, 9.785, 7.148], [0.014, 8.856, 2.651]]}}, "structure_relaxed_by_dft": {"cubic_cell_side_angstrom": 10.842, "positions_angstrom": {"C": [[3.153, 6.243, 2.313], [10.099, 1.45, 7.486], [3.211, 0.2, 6.073], [5.303, 5.599, 3.956], [2.693, 3.344, 1.656], [3.108, 3.836, 6.817], [9.161, 3.952, 0.052], [2.979, 5.795, 8.302], [7.213, 10.064, 6.847], [1.314, 9.696, 4.858], [2.69, 9.239, 2.75], [0.434, 0.784, 7.245], [5.479, 5.356, 2.416], [4.989, 2.219, 6.956], [3.814, 4.725, 7.598], [10.212, 0.461, 0.879], [1.527, 9.437, 3.459], [2.333, 8.766, 9.438], [6.546, 6.498, 10.483], [9.37, 1.91, 9.699], [9.588, 8.073, 3.786], [2.715, 1.508, 6.25], [5.059, 10.372, 10.219], [4.532, 10.744, 6.377], [5.441, 0.874, 6.814], [8.276, 3.802, 8.431], [9.023, 1.069, 8.444], [8.077, 2.59, 3.593], [6.792, 0.5, 7.208], [10.161, 2.82, 6.927], [7.629, 10.313, 10.294], [10.101, 10.248, 1.567], [7.206, 2.816, 7.891], [3.055, 7.955, 10.471], [9.436, 3.92, 7.365], [1.422, 8.367, 8.314], [2.805, 2.058, 2.003], [5.852, 3.255, 7.462], [3.638, 2.539, 6.597], [4.026, 9.748, 3.195], [7.624, 5.104, 8.832], [8.145, 4.815, 0.426], [5.667, 7.046, 9.423], [4.311, 5.497, 1.665], [1.282, 1.718, 6.43], [7.41, 5.419, 10.173], [10.419, 1.496, 10.781], [7.612, 1.491, 7.87], [3.791, 5.028, 0.307], [2.873, 3.995, 0.338], [8.259, 1.338, 4.064], [5.259, 4.566, 7.663], [1.647, 3.715, 10.266], [10.789, 9.323, 5.561], [2.158, 10.084, 5.85], [0.587, 2.903, 6.201], [3.304, 7.213, 5.648], [6.354, 10.527, 10.301], [8.966, 3.197, 9.669], [9.764, 8.287, 5.124], [7.851, 3.669, 3.064]], "H": [[4.768, 9.722, 2.391], [6.658, 9.569, 6.056], [3.177, 1.291, 1.324], [9.396, 6.583, 1.065], [4.204, 7.781, 5.899], [4.306, 0.308, 10.18], [2.447, 9.845, 9.563], [0.491, 1.199, 10.235], [4.411, 9.13, 4.018], [5.401, 4.613, 4.451], [10.175, 10.24, 5.47], [3.967, 10.77, 3.575], [4.816, 9.7, 6.347], [2.55, 1.73, 3.009], [1.793, 2.81, 9.661]], "N": [[0.423, 4.819, 1.734], [9.684, 6.965, 7.83], [9.694, 8.926, 9.835], [8.39, 0.234, 4.425], [8.218, 9.315, 7.402], [0.412, 6.381, 10.114], [2.271, 4.777, 4.263], [0.729, 7.705, 1.584], [0.887, 5.848, 6.326], [7.124, 6.835, 6.382], [7.909, 8.373, 1.55]], "Si": [[6.351, 7.536, 1.195], [8.793, 9.347, 0.483], [2.173, 6.925, 6.996], [6.379, 6.045, 7.888], [10.488, 5.445, 7.454], [1.257, 5.158, 9.139], [8.761, 10.067, 8.878], [8.045, 7.364, 3.009], [3.461, 6.14, 4.234], [7.372, 5.174, 2.126], [3.822, 6.339, 9.81], [10.822, 6.329, 0.942], [6.685, 6.665, 4.683], [10.664, 7.684, 9.105], [8.673, 7.749, 6.657], [2.471, 7.829, 1.494], [0.052, 3.517, 0.567], [1.963, 4.785, 2.586], [4.864, 8.546, 10.424], [1.631, 4.362, 5.797], [0.9, 9.775, 7.143], [0.01, 8.833, 2.652]]}}, "run_times": ["melt and quenches on learned NEPs in LAMMPS, and an anneal on PET-MAD-S 1.6, 6 runs (109 to 113 atoms): 5,075 to 5,679 s each on 4 vCPUs (AMD EPYC).", "r²SCAN+rVV10 relaxation in VASP, 5 runs (109 to 110 atoms): 399 to 2,760 s each on 16 vCPUs (AMD EPYC, Intel Xeon).", "r²SCAN response to a field in VASP, with no result, 2 runs: 77 to 293 s each on 16 vCPUs (AMD EPYC).", "r²SCAN+rVV10 elastic constants in VASP, 5 runs (109 to 110 atoms): 851 to 1,136 s each on 16 vCPUs (AMD EPYC, Intel Xeon).", "HSE06 levels in VASP, 3 runs (109 atoms): 85 to 118 s each on 16 vCPUs (AMD EPYC).", "r²SCAN optical spectrum in VASP, 3 runs (109 atoms): 399 to 747 s each on 16 vCPUs (AMD EPYC, Intel Xeon).", "r²SCAN response to a field in VASP (109 atoms): 2,422 s on 16 vCPUs (AMD EPYC).", "a step, with no result: 10,999 s on 16 vCPUs (AMD EPYC).", "r²SCAN+rVV10 force constants in VASP (109 atoms): 536 s on 16 vCPUs (Intel Xeon)."]}